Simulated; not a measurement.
{"formula": "CdZnSe2", "space_group": "Cm", "property": "Seebeck coefficient against doping and temperature", "of": {"carriers": "holes"}, "method": {"name": "Boltzmann equation at a constant relaxation time, on HSE06's bands with spin–orbit coupling, as our own script fitted them to its levels and r²SCAN's", "program": "The DFT code and BoltzTraP2 26.3.1"}, "notes": ["BoltzTraP2 interpolated the bands from 269 k-points that symmetry leaves distinct, and misses further points near the edges by about 1 meV.", "Each mass is that of one parabolic band with as many holes and the same conductivity or Seebeck coefficient.", "The values without an axis are for grains of all orientations side by side. In so low a symmetry the axes are the conductivity's principal ones, which are found anew at each doping and temperature.", "While one sign of carrier conducts, the coefficient depends on how the relaxation time changes with energy, and not on its length. The second set of values has scattering in proportion to the density of states, which in doped crystals missed measurements by more, nearly always falling short, and sometimes had the wrong sign.", "Doping only moves the Fermi level in the static crystal's bands, which is crude at 10²¹ per cm³. Phonon drag and polarons are left out, and whether the crystal can be so doped or so heated isn't calculated.", "The remaining notes are on the crystal's structure and ground state.", "The gap in r²SCAN+rVV10 is typically 20 to 30% too narrow, by our tests."], "caution": "Some of these results are doubtful; see the notes after them.", "structure": {"cell": {"a": 13.726, "b": 4.123, "c": 7.23, "beta": 99.62}, "sites": [["Cd", "2a", 0, 0, 0], ["Cd", "2a", 0.2438, 0, 0.7335], ["Zn", "2a", 0.4926, 0, 0.484], ["Zn", "2a", 0.7485, 0, 0.2447], ["Se", "2a", 0.1949, 0, 0.0709], ["Se", "2a", 0.4381, 0, 0.7878], ["Se", "2a", 0.6731, 0, 0.5285], ["Se", "2a", 0.9295, 0, 0.3179]], "relaxed_in": "r²SCAN+rVV10", "starting_structure": "a calculated one from the Alexandria database"}, "values": {"net_doping_per_cm3": [1e+18, 1e+19, 1e+20, 1e+21], "seebeck_coefficient_microvolt_per_K": {"300 K": [459, 273, 130, 44], "600 K": [593, 397, 216, 85], "900 K": [664, 467, 276, 120]}, "seebeck_coefficient_with_scattering_by_density_of_states_microvolt_per_K": {"300 K": [348, 168, 67, 16], "600 K": [487, 294, 133, 35], "900 K": [565, 369, 188, 57]}, "seebeck_coefficient_by_axis_microvolt_per_K": {"best conducting": {"300 K": [434, 248, 117, 44], "600 K": [574, 380, 205, 87], "900 K": [655, 458, 271, 125]}, "second": {"300 K": [484, 294, 135, 42], "600 K": [601, 404, 218, 77], "900 K": [662, 464, 271, 127]}, "third": {"300 K": [492, 306, 146, 47], "600 K": [615, 418, 231, 91], "900 K": [680, 482, 289, 107]}}, "conductivity_over_relaxation_time_1e18_per_ohm_m_s": {"300 K": [0.044, 0.42, 3.7, 31], "600 K": [0.037, 0.37, 3.5, 30], "900 K": [0.034, 0.34, 3.3, 29]}, "conductivity_over_relaxation_time_by_axis_1e18_per_ohm_m_s": {"best conducting": {"300 K": [0.069, 0.64, 4.7, 35], "600 K": [0.048, 0.47, 4.3, 35], "900 K": [0.041, 0.41, 3.9, 34]}, "second": {"300 K": [0.036, 0.36, 3.6, 30], "600 K": [0.034, 0.34, 3.4, 29], "900 K": [0.032, 0.32, 3.1, 27]}, "third": {"300 K": [0.026, 0.26, 2.8, 28], "600 K": [0.028, 0.28, 2.8, 28], "900 K": [0.028, 0.28, 2.8, 26]}}, "undoped_seebeck_coefficient_microvolt_per_K": {"900 K": -706}, "undoped_seebeck_coefficient_with_scattering_by_density_of_states_microvolt_per_K": {"900 K": -982}, "undoped_seebeck_coefficient_by_axis_microvolt_per_K": {"best conducting": {"900 K": -643}, "second": {"900 K": -735}, "third": {"900 K": -744}}, "undoped_conductivity_over_relaxation_time_1e18_per_ohm_m_s": {"900 K": 7.7e-05}, "undoped_conductivity_over_relaxation_time_by_axis_1e18_per_ohm_m_s": {"best conducting": {"900 K": 7.9e-05}, "second": {"900 K": 7.7e-05}, "third": {"900 K": 7.5e-05}}, "undoped_carriers_of_each_sign_per_cm3": {"900 K": 350000000000000.0}, "fermi_level_below_the_valence_band_top_eV": {"300 K": [-0.06, 0.0, 0.09, 0.3], "600 K": [-0.21, -0.08, 0.05, 0.29], "900 K": [-0.38, -0.2, 0.0, 0.26]}, "conductivity_mass_in_electron_masses": {"300 K": [0.64, 0.67, 0.77, 0.91], "600 K": [0.77, 0.77, 0.81, 0.93], "900 K": [0.84, 0.84, 0.86, 0.97]}, "seebeck_mass_in_electron_masses": {"300 K": [0.77, 0.82, 1.1, 1.5], "600 K": [1.1, 1.1, 1.2, 1.5], "900 K": [1.2, 1.3, 1.3, 1.5]}, "highest_power_factor_over_relaxation_time_1e10_W_per_m_K2_s": {"300 K": 6.6, "600 K": 22, "900 K": 42}, "doping_at_that_power_factor_per_cm3": {"300 K": 2e+20, "600 K": 7e+20, "900 K": 9e+20}, "seebeck_coefficient_at_that_power_factor_microvolt_per_K": {"300 K": 95, "600 K": 98, "900 K": 124}, "with_a_coefficient_of_at_least_100_microvolt_per_K": {"highest_power_factor_over_relaxation_time_1e10_W_per_m_K2_s": {"300 K": 6.6, "600 K": 22}, "doping_at_that_power_factor_per_cm3": {"300 K": 2e+20, "600 K": 7e+20}, "seebeck_coefficient_at_that_power_factor_microvolt_per_K": {"300 K": 102, "600 K": 102}}, "gap_of_these_bands_eV": 1.75}, "ground_state": {"method": "r²SCAN+rVV10", "program": "dft", "energy_above_hull_meV_per_atom": 10, "magnetic_order": "none"}, "notes_on_the_results": {"notes": ["The bands are r²SCAN's, corrected by a fit to HSE06's own levels at 38 k-points. Near the edges the fit misses a point that is left out of it by about 2 meV, on average.", "The bands have a gap of 1.75 eV, against a gap of 1.26 eV in r²SCAN with spin–orbit coupling.", "Within 0.3 eV of their top, the valence bands have maxima at Γ (one valley) and at Γ (one valley, 0.06 eV lower).", "The undoped values hang on the gap, and the coefficient above all on the assumption that electrons and holes have the same relaxation time. At 900 K they hold only for a perfect crystal, since a real one's defects can outnumber so few carriers. At 900 K the coefficient can be tens of μV/K off, since the sums count no state over 18 kT from the Fermi level. At 300 and 600 K the gap is too wide for the sums to give them.", "The highest power factor is sought among the dopings of 10¹⁷ to 10²¹ per cm³ that give the coefficient the carriers' own sign, and leave the Fermi level within 0.5 eV of the gap. At 300 and 600 K its coefficient is under 100 μV/K in size, so the carriers' own conduction of heat would leave a poor thermoelectric.", "The remaining notes are on the crystal's structure and ground state.", "Another structure of this formula, one built by analogy in space group I-42d, lies 5 meV per atom below the crystal."], "on_the_method": {"known_error": "In our only tests with gaps over 1 eV in r²SCAN, on three oxides and TiCoSb, whose gaps reach 2.2 eV, it fell short of all 14 measured coefficients, typically by a third."}}, "run_times": {"this_property": ["r²SCAN single point, 2 runs (8 atoms): 9 s (48 k-points) and 24 s (200 k-points) on 4 vCPUs (AMD EPYC).", "r²SCAN single point with band energies, 2 runs (8 atoms, 48 k-points): 8 s (bands at 5 k-points) and 26 s (bands at 108 k-points) on 4 vCPUs (AMD EPYC).", "r²SCAN+SOC single point with band energies, 7 runs (8 atoms, 48 k-points): from 14 s (bands at 7 k-points) to 53 s (bands at 114 k-points) on 16 vCPUs (AMD EPYC), summing to 3.4 min.", "Gaussian-process model of a hybrid's correction to the bands, 3 runs: 1 to 2 s each on 4 vCPUs (Intel Xeon), summing to 4 s.", "HSE06+SOC single point with band energies, 2 runs (8 atoms, 16 k-points, light settings): 3.2 min (bands at 13 k-points) and 4.3 min (bands at 18 k-points) on 16 vCPUs (AMD EPYC).", "BoltzTraP2, band interpolation and Boltzmann transport (8 atoms, 12 bands, 269 irreducible k-points): 18 s on 4 vCPUs (Intel Xeon).", "BoltzTraP2, band interpolation and search for valleys (8 atoms, 12 bands, 269 irreducible k-points): 14 s on 4 vCPUs (Intel Xeon).", "Together these used 3.0 vCPU-hours."]}}